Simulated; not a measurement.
{"formula": "TiTa2Nb3", "space_group": "C2/m", "property": "optical response and colour of a metal", "method": {"name": "r²SCAN", "program": "dft", "known_error": "In our tests on 21 metals, its reflectance near 633 nm missed the measured one by 4 percentage points in the median, but by 19 to 28 in copper, TiN and AuAl₂, and in an earlier test by 38 in VN."}, "notes": ["The spectrum is that of independent particles, without local fields or spin–orbit coupling. The free electrons' damping isn't calculated, but taken as 0.1 eV. The transitions between bands are smeared by 0.1 eV, and their lifetimes, which would smooth peaks and dips, are left out.", "A reflectance is a flat surface's at normal incidence, and the colour is that of its mirror reflection in daylight. They and ε are means over polarisations. The film is free-standing and has that mean ε, and the sunlight is AM1.5G. The sphere is far smaller than the wavelength, and a value for a range is a mean over photon energy. The dip is the lowest clear local minimum from 390 to 750 nm, and its place is only rough.", "The lowest plasmon is taken as the first energy at which ε₁ rises through zero with an ε₂ under 2, or under 5 if that zero is sharp. The strongest peak of energy loss can lie far higher. Over 8 eV ε₁ often grazes zero, so the plasmon can be many eV wide, and another zero could have counted. Its energy hasn't been tested against measurement."], "values": {"unscreened_plasma_energy_of_free_electrons_eV": 4.92, "least_unscreened_plasma_energy_over_polarisations_eV": 4.64, "polarisation_of_plasmon_and_onset": "in the direction in which the crystal conducts best", "lowest_plasmon_eV": 13.72, "interband_onset_eV": null, "reflectance_percent": {"450 nm": 50, "550 nm": 46, "633 nm": 55, "650 nm": 59}, "permittivity_at_633_nm": {"ε1": -5.0, "ε2": 11}, "dip_in_reflectance": {"wavelength_nm": 560, "reflectance_percent": 46}, "interband_ε2": {"0.5 eV": 175, "0.75 eV": 54, "1 eV": 28, "1.25 eV": 18, "1.5 eV": 14, "2 eV": 11, "3 eV": 17, "5 eV": 20}, "plasmonic_quality_−ε1/ε2_at_633_nm": 0.46, "colour_CIELAB": {"L*": 75, "a*": 6, "b*": -2, "C*": 6}, "sunlight_absorbed_by_an_opaque_piece_percent": 31, "daylight_through_a_10_nm_film_percent": 32, "width_of_hyperbolic_range_eV": 0.0, "absorption_of_a_small_sphere_in_water_um2_per_um3": {"400 to 700 nm": 16, "700 to 1350 nm": 3.4}, "mean_interband_ε2_from_800_to_2500_nm": 44}, "structure": {"cell": {"a": 13.957, "b": 4.652, "c": 8.079, "beta": 125.28}, "sites": [["Ti", "4i", 0.1269, 0, 0.1275], ["Ta", "4i", 0.211, 0, 0.8747], ["Ta", "4i", 0.4616, 0, 0.1289], ["Nb", "4i", 0.0411, 0, 0.374], ["Nb", "4i", 0.2902, 0, 0.6199], ["Nb", "4i", 0.3759, 0, 0.3768]], "relaxed_in": "r²SCAN", "starting_structure": "a calculated one from the Alexandria database"}, "ground_state": {"method": "r²SCAN", "program": "dft", "energy_above_hull_meV_per_atom": 27, "magnetic_order": "none"}, "notes_on_the_results": {"notes": ["The free electrons' plasma energy is 4.92 eV (5.3 at 10° from a, 4.8 at 25° from c and 4.6 along b). The plasmon is given for light polarised in the direction in which the crystal conducts best. That polarisation's ε₁ first rises through zero at 2.15 eV, but with an ε₂ of 12 that is too damped to count as a plasmon. The lowest zero that is sharp, or has little loss, is the plasmon at 13.72 eV.", "Up to 8 eV, the mean ε₂ of the transitions between bands has local peaks of 18 at 2.8 eV and 20 at 4.8 eV. For light polarised in the direction in which the crystal conducts best, the ε₂ of the transitions between bands is already over 1 at 0.3 eV, the lowest energy that is looked at, so no onset is given. A clear window, in which it stays under 1 just above the plasmon, is looked for only where the plasmon lies under 5 eV.", "At 633 nm, depending on the polarisation, the reflectance runs from 54 to 57%, a contrast of 3 points.", "Between 0.5 and 5 eV, a small sphere of it in water absorbs with its most prominent peak at 2.00 eV, where its cross-section for each volume is 20 μm² per μm³ and ε is −3.6 + 10i for the polarisation that absorbs most. By 5 eV that cross-section has risen further, to 27. The sphere's plasmon needs ε₁ near −3.5 and a small ε₂.", "From 2.91 eV to 3.24 eV, ε₁ is negative for one polarisation and positive for another, and that is the widest of several such stretches. But to count as hyperbolic it has to be larger in size than ε₂ in both, and no such range is 0.05 eV wide. Within that stretch it comes nearest at 3.00 eV, where ε is −0.29 + 17i at 60° from c and 0.59 + 17i at 25° from a."]}, "run_times": {"this_property": ["r²SCAN single point with independent-particle optics (12 atoms, 288 k-points, 144-point k-mesh for the optics, 202 bands, k·p interpolation between the k-points): 61 s on 16 vCPUs (AMD EPYC)."]}}